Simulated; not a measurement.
{"formula": "Mn2Co4GaSi", "space_group": "R-3m", "property": "optical response and colour of a metal", "method": {"name": "r²SCAN", "program": "dft", "known_error": "In our tests on 21 metals, its reflectance near 633 nm missed the measured one by 4 percentage points in the median, but by 19 to 28 in copper, TiN and AuAl₂, and in an earlier test by 38 in VN."}, "notes": ["The spectrum is that of independent particles, without local fields or spin–orbit coupling. The free electrons' damping isn't calculated, but taken as 0.1 eV. The transitions between bands are smeared by 0.1 eV, and their lifetimes, which would smooth peaks and dips, are left out.", "A reflectance is a flat surface's at normal incidence, and the colour is that of its mirror reflection in daylight. They and ε are means over polarisations. The film is free-standing and has that mean ε, and the sunlight is AM1.5G. The sphere is far smaller than the wavelength, and a value for a range is a mean over photon energy.", "These are the figures of the magnetic order that is given, and can change much with that order. The plasma energy and colour can be far off if the moments are false.", "The lowest plasmon is taken as the first energy at which ε₁ rises through zero with an ε₂ under 2, or under 5 if that zero is sharp. The strongest peak of energy loss can lie far higher. Over 8 eV ε₁ often grazes zero, so the plasmon can be many eV wide, and another zero could have counted. Its energy hasn't been tested against measurement.", "The remaining notes are on the crystal's structure and ground state.", "r²SCAN can give a metal moments that are too large, or that the real one lacks, and can choose the wrong order."], "values": {"unscreened_plasma_energy_of_free_electrons_eV": 3.45, "least_unscreened_plasma_energy_over_polarisations_eV": 3.4, "polarisation_of_plasmon_and_onset": "none, as they are those of the mean ε", "lowest_plasmon_eV": 17.63, "interband_onset_eV": null, "reflectance_percent": {"450 nm": 54, "550 nm": 44, "633 nm": 42, "650 nm": 42}, "permittivity_at_633_nm": {"ε1": 11, "ε2": 14}, "interband_ε2": {"0.5 eV": 67, "0.75 eV": 25, "1 eV": 16, "1.25 eV": 13, "1.5 eV": 13, "2 eV": 13, "3 eV": 27, "5 eV": 7.2}, "colour_CIELAB": {"L*": 72, "a*": 1, "b*": -9, "C*": 9}, "sunlight_absorbed_by_an_opaque_piece_percent": 50, "daylight_through_a_10_nm_film_percent": 27, "width_of_hyperbolic_range_eV": 0.0, "absorption_of_a_small_sphere_in_water_um2_per_um3": {"400 to 700 nm": 7.6, "700 to 1350 nm": 7.1}, "mean_interband_ε2_from_800_to_2500_nm": 22}, "structure": {"cell": {"a": 3.977, "c": 19.493}, "sites": [["Mn", "6c", 0, 0, 0.2506], ["Co", "6c", 0, 0, 0.1276], ["Co", "6c", 0, 0, 0.3781], ["Ga", "3a", 0, 0, 0], ["Si", "3b", 0, 0, 0.5]], "relaxed_in": "r²SCAN", "starting_structure": "a guess, made by putting other elements into another crystal's structure, and relaxing or resizing it with learned potentials"}, "ground_state": {"method": "r²SCAN", "program": "dft", "energy_above_hull_meV_per_atom": 0, "magnetic_order": "ferromagnetic"}, "notes_on_the_results": {"notes": ["The DFT code found the electrons' ground state again for the spectrum, with its own PAW datasets, at the structure that an earlier build had relaxed. The spectrum's ε₁ includes, at each photon energy, the part from the empty bands above those that are summed, and from the atoms' cores where their datasets allow that.", "The free electrons' plasma energy is 3.45 eV (3.4 across c and 3.6 along c). The mean ε₁ first rises through zero at 1.14 eV, but with an ε₂ of 15 that is too damped to count as a plasmon. The lowest zero that is sharp, or has little loss, is the plasmon at 17.63 eV.", "Up to 8 eV, the mean ε₂ of the transitions between bands has a local peak of 31 at 3.2 eV. It is already over 1 at 0.3 eV, the lowest energy that is looked at, so no onset is given. A clear window, in which it stays under 1 just above the plasmon, is looked for only where the plasmon lies under 5 eV.", "Between 0.5 and 5 eV, a small sphere of it in water absorbs with its most prominent peak at 1.19 eV, where its cross-section for each volume is 8.0 μm² per μm³ and ε is 1.6 + 14i. By 5 eV that cross-section has risen further, to 60. The sphere's plasmon needs ε₁ near −3.5 and a small ε₂.", "From 5.30 eV to 5.91 eV, ε₁ is negative for one polarisation and positive for another, and that is the widest of several such stretches. But to count as hyperbolic it has to be larger in size than ε₂ in both, and no such range is 0.05 eV wide. Within that stretch it comes nearest at 5.75 eV, where ε is 0.34 + 6.9i across c and −0.34 + 6.7i along c."]}, "run_times": {"this_property": ["r²SCAN single point with independent-particle optics (8 atoms, 1,323 k-points, 60 empty bands, k·p interpolation between the k-points, spin-polarised): 46 s on 16 vCPUs (Intel Xeon)."]}}